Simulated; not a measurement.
{"formula": "Sc4Co2Pd", "space_group": "R-3m", "property": "plasma frequency and Fermi velocity", "method": {"name": "r²SCAN", "program": "The DFT code and BoltzTraP2 26.3.1", "known_error": "In our tests on 28 metals, its plasma frequencies missed the measured ones by 13% in the median and were mostly too high, most of all in the magnets Fe and FeSn, at 1.7 and 2.6 times the measured."}, "notes": ["BoltzTraP2 interpolated the bands from 257 irreducible k-points. The sums over the Fermi surface are at 300 K, without spin–orbit coupling. The plasma frequency is Drude's, unscreened. All electrons are taken to have one mean free path λ, which isn't calculated. Correlations that make electrons heavier are left out.", "These are the figures of the magnetic order that is given, and can change much with that order.", "The remaining notes are on the crystal's structure and ground state.", "r²SCAN puts the magnetic metals Cr, Fe and Co too low in energy beside many of their compounds, so one that has been made can seem unstable, most of all where that element is among its competing phases."], "caution": "The crystal's structure or ground state is in some doubt; see the notes after the results.", "values": {"plasma_frequency_eV": 3.09, "rms_fermi_velocity_1e5_m_per_s": 3.68, "resistivity_times_mean_free_path_1e-16_ohm_m2": 19.6, "lowest_plasma_frequency_eV": 2.98, "highest_plasma_frequency_eV": 3.28, "resistivity_times_mean_free_path_along_best_axis_1e-16_ohm_m2": 16.6, "resistivity_times_mean_free_path_along_worst_axis_1e-16_ohm_m2": 21.6}, "structure": {"cell": {"a": 4.47, "c": 21.605}, "sites": [["Sc", "6c", 0, 0, 0.1297], ["Sc", "6c", 0, 0, 0.3813], ["Co", "6c", 0, 0, 0.2534], ["Pd", "3a", 0, 0, 0]], "relaxed_in": "r²SCAN", "starting_structure": "a calculated one from the Alexandria database"}, "ground_state": {"method": "r²SCAN", "program": "dft", "energy_above_hull_meV_per_atom": 115, "magnetic_order": "antiferromagnetic"}, "notes_on_the_results": {"notes": ["The plasma frequency is 2.98 eV in the ab plane and 3.28 along c, with a root mean square of 3.09. On their own k-mesh, these sums have 0.48 states per eV and atom at the Fermi level.", "The resistivity times λ is 21.6 × 10⁻¹⁶ Ω m² in the ab plane and 16.6 along c, with a harmonic mean of 19.6.", "The remaining notes are on the crystal's structure and ground state.", "Only some starts reach its moments, and DFT often gives such a metal moments that the real one lacks, so this one's may not be real.", "In its magnetic order, a distortion strains the crystal by up to 0.6% and shifts atoms by up to 0.01 Å, which is averaged out in the structure that is given."]}, "run_times": {"this_property": ["r²SCAN single point with band energies, 3 runs (14 atoms, 432 k-points, spin-polarised): from 49 s (bands at 91 k-points) to 88 s (bands at 320 k-points) on 16 vCPUs (AMD EPYC), summing to 3.3 min.", "BoltzTraP2, band interpolation and Boltzmann transport, 2 runs (14 atoms, 12 bands): 3 s (257 irreducible k-points) and 5 s (91 irreducible k-points) on 4 vCPUs (AMD EPYC).", "Together these used 53 vCPU-minutes."]}}